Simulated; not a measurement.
{"formula": "Mn", "space_group": "Im-3m", "property": "magnetic ordering temperature, exchange couplings and magnons", "method": {"name": "r²SCAN linear response, with a classical Monte Carlo", "program": "The DFT code and UppASD 6.0.2"}, "notes": ["These values belong to the calculated collinear order, which may well not be the real one, and another order would have others.", "The spins are turned slightly, with all the electrons free to relax, and the energy is mapped on E = −Σ J e·e over pairs of unit vectors, so a positive J favours parallel spins.", "The model leaves out anisotropy, which can hold a collinear order against a small gain.", "The Curie–Weiss temperature is much rougher than an ordering temperature, and can have the wrong sign where couplings compete.", "A coupling's neighbours are the number of such pairs that an atom of its first site has, on average.", "The remaining notes are on the crystal's structure and ground state.", "r²SCAN can give a metal moments that are too large, or that the real one lacks, and can choose the wrong order.", "r²SCAN's large moments on Mn made several metals' volumes over 5% too large in our tests."], "caution": "Some of these results are doubtful; see the notes after them.", "structure": {"cell": {"a": 3.102}, "sites": [["Mn", "2a", 0, 0, 0]], "relaxed_in": "r²SCAN", "starting_structure": "a calculated one from the Open Quantum Materials Database"}, "values": {"neel_temperature_K": null, "mean_field_temperature_K": null, "curie_weiss_temperature_K": -690, "model_keeps_the_order": false, "magnon_bandwidth_meV": null, "mean_spins_with_what_they_induce_μB": {"Mn": 3.73}, "chief_couplings": [{"pair": "Mn–Mn", "distance_Å": 2.69, "neighbours": 8, "spins": "opposed", "J_meV": 16.3}, {"pair": "Mn–Mn", "distance_Å": 3.09, "neighbours": 2, "spins": "parallel", "J_meV": -38.6}, {"pair": "Mn–Mn", "distance_Å": 3.11, "neighbours": 4, "spins": "parallel", "J_meV": -35.1}, {"pair": "Mn–Mn", "distance_Å": 4.39, "neighbours": 12, "spins": "parallel", "J_meV": -4.2}, {"pair": "Mn–Mn", "distance_Å": 5.13, "neighbours": 8, "spins": "opposed", "J_meV": -6.7}, {"pair": "Mn–Mn", "distance_Å": 5.15, "neighbours": 16, "spins": "opposed", "J_meV": -8.9}, {"pair": "Mn–Mn", "distance_Å": 9.27, "neighbours": 2, "spins": "parallel", "J_meV": 11.6}]}, "ground_state": {"method": "r²SCAN", "program": "dft", "energy_above_hull_meV_per_atom": 0, "magnetic_order": "antiferromagnetic"}, "notes_on_the_results": {"notes": ["In this calculation it is a metal.", "All of one atom's couplings add up to: Mn −89.5 meV. In such a sum each counts as positive where it favours this order. The model fades them out between 12 and 24 Å, and each sum is of the faded ones, though the chief couplings are given whole. Couplings that aren't listed change these sums markedly. In the model, parallel spins lie 44 meV per spin above this order, with the structure held.", "Cooled in UppASD, the model ends in a spiral or canted state, 140 meV per spin below this order. In that state the Mn–Mn pairs at 2.69 Å that are opposed in this order have a mean cosine of +0.06, and the Mn–Mn pairs at 3.11 Å that are parallel in this order have a mean cosine of −0.71.", "In a classical Monte Carlo (UppASD) the cooled state orders at 380 K, against 702 K in mean field. Since that state isn't the collinear order that was calculated, neither of its temperatures is given as a value. Couplings from small turns may not hold so far from the calculated order, so they suggest only that turning some spins would lower it.", "The response is on a k-mesh of 768 points, with a smearing of 0.1 eV.", "A metal's distant couplings converge slowly. In our test on 142 metals of up to 16 atoms, by the force theorem, a k-mesh 1.5 times as fine, with the couplings faded out by 36 Å, changed the mean-field temperature by a median 1%. It changed those stiffnesses and magnon speeds that we would give as values by a median 3%, and one in ten by over 14%, and it reversed the order's stability against small turns in 9 of the metals.", "The remaining notes are on the crystal's structure and ground state.", "The crystal's relaxation began in space group P6_3/mmc with 4 atoms in the primitive cell, and didn't keep that symmetry, though it ended within 0.03 Å of some that it had lacked."]}, "run_times": {"this_property": ["r²SCAN single point (8 atoms, 108 k-points, spin-polarised, light settings): 10 s on 4 vCPUs (AMD EPYC).", "r²SCAN single point with exchange couplings (8 atoms, 768 k-points, spin-polarised): 18 min on 16 vCPUs (Intel Xeon).", "UppASD, classical Heisenberg Monte Carlo temperature scan with the model's ground state (8 spins and 15,352 couplings per cell, supercells of some thousands of spins): 20 min on 4 vCPUs (AMD EPYC).", "Together these used 6.1 vCPU-hours."]}}